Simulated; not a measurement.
{"formula": "SrTaO2N", "space_group": "I4/mcm", "property": "surface energy and band edges", "of": {"face": "(0 0 1)", "terminations": ["TaO2, with SrN at 2.05 Å beneath it as cut", "SrN, with TaO2 at 2.05 Å beneath it as cut"]}, "method": {"name": "r²SCAN on a slab", "program": "dft"}, "notes": ["The cut breaks 25.3 Sr–O (2.61 to 3.13 Å) and 6.3 Ta–N (2.05 Å) bonds per nm², for the two new faces together.", "The slab's two sides differ, so its energy and stress are their means, and any pair of numbers is in the order of the terminations.", "The slab is bare and stoichiometric. A learned potential (PET-OMat) chose its cut.", "The values leave out spin–orbit coupling.", "The remaining notes are on the crystal's structure and ground state.", "A real form can lie above another if it is made at high pressure or temperature. DFT can also misrank two forms, as r²SCAN puts rutile above anatase, and hcp Co above bcc.", "The gap in r²SCAN is typically 20 to 30% too narrow, by our tests."], "caution": "Some of these results are doubtful; see the notes after them.", "structure": {"cell": {"a": 5.621, "c": 8.191}, "sites": [["Sr", "4b", 0, 0.5, 0.25], ["Ta", "4c", 0, 0, 0], ["O", "8h", 0.2026, 0.7026, 0], ["N", "4a", 0, 0, 0.25]], "relaxed_in": "r²SCAN", "starting_structure": "a calculated one from the Materials Project", "slab": {"atoms": 50, "thickness_A": 20.5, "surface_cell": {"a": 5.62, "b": 5.62, "gamma": 90.0}}}, "values": {"mean_surface_energy_J_per_m2": null, "ionisation_energy_eV": null, "electron_affinity_eV": null}, "ground_state": {"method": "r²SCAN", "program": "dft", "energy_above_hull_meV_per_atom": 48, "magnetic_order": "none"}, "notes_on_the_results": {"notes": ["As cut, the slab seems to have an electric field inside, from a polar cut or from charge that passes between its sides, and it wasn't relaxed. Another termination of this face needn't have one. Such a field tilts a slab's levels, and makes its energy depend on its thickness. So its figures are unreliable, and none is given as a value.", "The remaining notes are on the crystal's structure and ground state.", "The crystal lies 48 meV per atom above another structure of this formula, one from the Materials Project in space group Pmc2_1."], "on_the_method": {"known_error": "None applies, since it gives no value."}}, "run_times": {"this_property": ["The learned potential PET-OMat, first guess at the structure, which DFT may not use (10 atoms): 12 s on 4 vCPUs (AMD EPYC).", "The learned potential PET-OMat, screening and relaxations of candidate slabs, 5 runs (at most 128 atoms): from 45 s (1 face) to 11 min (12 faces) on 16 vCPUs, summing to 15 min.", "r²SCAN single point, 10 runs: from 9 s (10 atoms, 108 k-points) to 69 s (50 atoms, 16 k-points, cell with vacuum) on 4 vCPUs (AMD EPYC), summing to 4.7 min.", "r²SCAN single point, 8 runs: from 21 s (50 atoms, 16 k-points, cell with vacuum) to 79 s (100 atoms, 12 k-points, cell with vacuum) on 16 vCPUs (AMD EPYC), summing to 5.6 min.", "r²SCAN relaxation in a fixed cell, 6 runs (cell with vacuum): from 16 s (30 atoms, 9 k-points, 8 steps) to 1.8 min (100 atoms, 6 k-points, 8 steps) on 16 vCPUs (AMD EPYC), summing to 4.5 min.", "r²SCAN single point with band energies, 3 runs (cell with vacuum): from 45 s (60 atoms, 12 k-points, bands at 22 k-points) to 4.2 min (100 atoms, 12 k-points, bands at 18 k-points) on 16 vCPUs (AMD EPYC), summing to 5.7 min.", "r²SCAN single point with band energies, 2 runs (10 atoms, bands at 1 k-point): 6 s (75 k-points) and 7 s (5×5×5 k-mesh) on 4 vCPUs (AMD EPYC).", "HSE06 single point with band energies (10 atoms, 5×5×5 k-mesh, bands at 4 k-points): 26 s on 16 vCPUs (AMD EPYC).", "HSE06 single point, 3 runs (cell with vacuum): from 3.1 min (30 atoms, 9 k-points) to 2.1 h (60 atoms, 6 k-points) on 16 vCPUs, summing to 2.3 h.", "Together these used 45 vCPU-hours.", "These runs were for 4 cuts of its faces together."]}}